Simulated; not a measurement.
{"formula": "MgZnPtO4", "space_group": "Imma", "property": "Seebeck coefficient against doping and temperature", "of": {"carriers": "holes"}, "method": {"name": "Boltzmann equation at a constant relaxation time, on HSE06's bands with spin–orbit coupling, as our own script fitted them to its levels and r²SCAN's", "program": "The DFT code and BoltzTraP2 26.3.1", "known_error": "In our only tests with gaps over 1 eV in r²SCAN, on three oxides and TiCoSb, whose gaps reach 2.2 eV, it fell short of all 14 measured coefficients, typically by a third."}, "notes": ["BoltzTraP2 interpolated the bands from 118 k-points that symmetry leaves distinct, and misses further points near the edges by about 1 meV.", "Each mass is that of one parabolic band with as many holes and the same conductivity or Seebeck coefficient.", "The values without an axis are for grains of all orientations side by side.", "While one sign of carrier conducts, the coefficient depends on how the relaxation time changes with energy, and not on its length. The second set of values has scattering in proportion to the density of states, which in doped crystals missed measurements by more, nearly always falling short, and sometimes had the wrong sign.", "The highest power factor is sought among the dopings of 10¹⁷ to 10²¹ per cm³ that give the coefficient the carriers' own sign, and leave the Fermi level within 0.5 eV of the gap.", "Doping only moves the Fermi level in the static crystal's bands, which is crude at 10²¹ per cm³. Phonon drag and polarons are left out, and whether the crystal can be so doped or so heated isn't calculated.", "The remaining notes are on the crystal's structure and ground state.", "The gap of an oxide of Zn, Cd, In or tetravalent Sn in r²SCAN is often half the real one."], "structure": {"cell": {"a": 5.913, "b": 6.125, "c": 8.488}, "sites": [["Mg", "4c", 0.25, 0.25, 0.25], ["Zn", "4e", 0, 0.25, 0.6479], ["Pt", "4a", 0, 0, 0], ["O", "8h", 0, 0.0215, 0.2384], ["O", "8i", 0.2263, 0.25, 0.0025]], "relaxed_in": "r²SCAN", "starting_structure": "a calculated one from the Alexandria database"}, "values": {"net_doping_per_cm3": [1e+18, 1e+19, 1e+20, 1e+21], "seebeck_coefficient_microvolt_per_K": {"300 K": [578, 380, 192, 60], "600 K": [669, 471, 276, 109], "900 K": [722, 524, 328, 146]}, "seebeck_coefficient_with_scattering_by_density_of_states_microvolt_per_K": {"300 K": [527, 331, 148, 31], "600 K": [614, 417, 223, 61], "900 K": [664, 466, 269, 88]}, "seebeck_coefficient_by_axis_microvolt_per_K": {"a": {"300 K": [576, 379, 190, 56], "600 K": [664, 466, 271, 103], "900 K": [717, 518, 322, 141]}, "b": {"300 K": [574, 376, 187, 54], "600 K": [661, 463, 268, 100], "900 K": [712, 514, 317, 136]}, "c": {"300 K": [582, 385, 196, 66], "600 K": [678, 480, 286, 119], "900 K": [733, 534, 338, 155]}}, "conductivity_over_relaxation_time_1e18_per_ohm_m_s": {"300 K": [0.014, 0.14, 1.4, 13], "600 K": [0.014, 0.14, 1.3, 12], "900 K": [0.012, 0.12, 1.2, 11]}, "conductivity_over_relaxation_time_by_axis_1e18_per_ohm_m_s": {"a": {"300 K": [0.015, 0.15, 1.5, 13], "600 K": [0.014, 0.14, 1.3, 12], "900 K": [0.012, 0.12, 1.2, 10]}, "b": {"300 K": [0.012, 0.12, 1.1, 9.3], "600 K": [0.01, 0.1, 1.0, 8.6], "900 K": [0.0089, 0.089, 0.87, 7.4]}, "c": {"300 K": [0.017, 0.17, 1.7, 17], "600 K": [0.017, 0.17, 1.7, 16], "900 K": [0.016, 0.16, 1.6, 15]}}, "fermi_level_below_the_valence_band_top_eV": {"300 K": [-0.11, -0.05, 0.02, 0.17], "600 K": [-0.27, -0.15, -0.03, 0.16], "900 K": [-0.46, -0.29, -0.1, 0.12]}, "conductivity_mass_in_electron_masses": {"300 K": [2.0, 2.0, 2.0, 2.2], "600 K": [2.1, 2.1, 2.1, 2.3], "900 K": [2.3, 2.3, 2.4, 2.6]}, "seebeck_mass_in_electron_masses": {"300 K": [1.9, 1.9, 1.9, 2.0], "600 K": [1.9, 2.0, 2.0, 2.0], "900 K": [2.0, 2.0, 2.0, 2.0]}, "highest_power_factor_over_relaxation_time_1e10_W_per_m_K2_s": {"300 K": 5.7, "600 K": 15, "900 K": 23}, "doping_at_that_power_factor_per_cm3": {"300 K": 2e+20, "600 K": 6e+20, "900 K": 8e+20}, "seebeck_coefficient_at_that_power_factor_microvolt_per_K": {"300 K": 136, "600 K": 140, "900 K": 162}, "gap_of_these_bands_eV": 2.77}, "ground_state": {"method": "r²SCAN", "program": "dft", "energy_above_hull_meV_per_atom": 0, "magnetic_order": "none"}, "notes_on_the_results": {"notes": ["The bands are r²SCAN's, corrected by a fit to HSE06's own levels at 38 k-points. Near the edges the fit misses a point that is left out of it by about 2 meV, on average.", "The bands have a gap of 2.77 eV, against a gap of 1.43 eV in r²SCAN with spin–orbit coupling.", "Within 0.3 eV of their top, the valence bands have maxima at the zone-boundary point k = (0, 0, 1) (one valley). Here k is in the reciprocal axes of the conventional cell. Valleys with a barrier of under 15 meV between them count as one."]}, "run_times": {"this_property": ["r²SCAN+SOC single point with band energies, 4 runs (14 atoms, 4×4×4 k-mesh): from 10 s (bands at 8 k-points) to 30 s (bands at 78 k-points) on 16 vCPUs (Intel Xeon), summing to 82 s.", "Gaussian-process model of a hybrid's correction to the bands, 3 runs: 1 s each on 4 vCPUs, summing to 3 s.", "HSE06+SOC single point with band energies, 2 runs (14 atoms, 3×3×3 k-mesh, light settings): 89 s (bands at 12 k-points) and 2.0 min (bands at 18 k-points) on 16 vCPUs (Intel Xeon).", "BoltzTraP2, band interpolation and Boltzmann transport (14 atoms, 6 bands, 118 irreducible k-points): 5 s on 4 vCPUs (AMD EPYC).", "BoltzTraP2, band interpolation and search for valleys (14 atoms, 6 bands, 118 irreducible k-points): 2 s on 4 vCPUs (AMD EPYC).", "Together these used 79 vCPU-minutes."]}}